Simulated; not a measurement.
{"formula": "CdInAsS", "space_group": "R3m", "property": "point defect", "of": {"defect": "C on As's site"}, "method": {"name": "HSE06 supercell at one k-point, with the atoms held where r²SCAN+rVV10 left them after a search in PBEsol, and corrected for its size", "program": "VASP 6.6.1, with our DFT code for the band gap and the permittivities, and pydefect 0.10.1 for the correction"}, "notes": ["Charges from +1 to −1 were calculated, in a supercell of 48 atoms whose images lie 11.2 Å apart. There, at one mean-value k-point, away from Γ, VASP relaxed ten defect structures with PBEsol, and then, with r²SCAN+rVV10, the best at each charge that the defect held. A relaxation stops, often at its first step in the second functional, once it is predicted to gain under 4 meV more in the first or 8 meV in the second, and that gain is counted. One that runs out of steps may have up to 50 meV left. The size correction (after Kumagai and Oba) uses a static permittivity of 11.4 to 12.4 by axis.", "Only the nearest neighbours are listed, so longer bonds may be left out.", "A shallow level's depth isn't the hybrid's own, since the model takes its mass and permittivity from the study in r²SCAN."], "caution": "Some of these results are doubtful; see the notes after them.", "values": {"host_band_gap_eV": 0.91, "stable_charges": [0, -1], "transition_levels": [{"charges": "0/-1", "above_valence_band_eV": 0.04, "below_conduction_band_eV": 0.88, "kind": "shallow acceptor"}]}, "structure": {"cell": {"a": 4.232, "c": 20.628}, "sites": [["Cd", "3a", 0, 0, 0], ["In", "3a", 0, 0, 0.4981], ["As", "3a", 0, 0, 0.8733], ["S", "3a", 0, 0, 0.3753]], "relaxed_in": "r²SCAN+rVV10", "starting_structure": "a calculated one, made by putting other elements into a structure from the Materials Project or the Crystallography Open Database and relaxing it with the learned potential PET-OMat"}, "ground_state": {"method": "r²SCAN+rVV10", "program": "our DFT code", "energy_above_hull_meV_per_atom": 20, "magnetic_order": "none"}, "notes_on_the_results": {"notes": ["VASP then ran HSE06 on two of the defect's structures and on the perfect cell, with the atoms held. Those are the states that were stable in r²SCAN or might become so, and the hybrid hasn't tested any other charge. The valence-band top is the perfect cell's highest level, moved by r²SCAN's step from its k-point to the true top, and the gap of 0.9 eV is HSE06's by our DFT code.", "As the Fermi level rises through the gap, the defect's charge goes from 0 to −1. (0/−1) is shallow: no deeper state of its hole was found, and a hydrogen-like model with a calculated band mass of 0.38 free-electron masses binds it by roughly 0.036 eV. No positive state was found to be stable in the gap.", "Counting from the valence-band top, the study from r²SCAN+rVV10's energies, in the same gap, has (0/−1) shallow, about 0.036 eV from the valence-band top by a hydrogen-like model.", "At a charge of −1, it has 3 In at 2.20 Å and 1 Cd at 2.23 Å, where As had 3 In at 2.59 Å and 1 Cd at 2.61 Å.", "In HSE06 some of the charge is in a band at a charge of 0, so that state is left out.", "These further numbers aren't settled. A state at a charge of 0 isn't counted, since some of the charge is in a band. If it is counted, then by HSE06's own states, at 0 and −1, (0/−1) lies 0.00 eV inside the valence band. The energy of so spread a hole depends on the cell. At its one k-point, the perfect crystal's highest filled level lies 0.30 eV below the valence-band top, and the hole gains up to 0.10 eV by exchange with itself.", "The remaining notes are on the crystal's structure and ground state.", "At its size, the gap in r²SCAN+rVV10 is typically 20 to 40% too narrow, by our tests, and can be under half the real one."], "on_the_method": {"known_error": "Only two deep acceptors' levels were checked, which were 0.06 and 0.13 eV deeper than measured."}}, "run_times": {"this_property": ["Our DFT code, r²SCAN single point, 2 runs (4 atoms): 3 s (108 k-points) and 4 s (392 k-points) on 4 vCPUs.", "Our DFT code, r²SCAN single point with band energies, 4 runs (4 atoms, 242 k-points): from 5 s (bands at 19 k-points) to 9 s (bands at 150 k-points) on 4 vCPUs (Intel Xeon), summing to 28 s.", "Our DFT code, HSE06 single point with band energies (4 atoms, 196 k-points, bands at 1 k-point): 35 s on 16 vCPUs (AMD EPYC).", "Our DFT code, r²SCAN single point with band energies (4 atoms, 196 k-points, bands at 4 k-points): 7 s on 4 vCPUs (AMD EPYC).", "Our DFT code, r²SCAN DFPT Γ-point phonons, permittivity and Born charges with their ground state (4 atoms, 392 k-points, further k-points of its own for the field's response): 40 s on 16 vCPUs (AMD EPYC).", "pydefect, finite-size charge corrections, 10 runs: 2 to 3 s each on 4 vCPUs (AMD EPYC), summing to 22 s.", "Its runs, timed or not, include those on the perfect crystal, and the semilocal search for the defect's structures."]}}